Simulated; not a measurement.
{"formula": "Cu2MoS4", "space_group": "I-42m", "property": "phonon spectrum", "method": {"name": "harmonic phonons by finite displacements in r²SCAN+rVV10", "program": "The DFT code for the forces and phonopy 4.13 for the interpolation, with our own scripts for the force constants and sums", "known_error": "In our tests of r²SCAN on insulators without moments, the highest optical frequency at Γ, without any longitudinal shift, was typically 1.3% from the measured one (91 crystals) and the entropy at 298 K 1.2% (62), with nine in ten within about 6 and 4%, but one soft polar mode was 30% too low."}, "notes": ["The force constants are from frozen waves at 4 distinct wavevectors, on a superlattice that is at least 10 Å across.", "The LO–TO splitting is from Born charges and ε∞ found by perturbation theory with r²SCAN.", "The optical frequencies at Γ are without the shift of the longitudinal modes.", "The sums over the modes are given whether or not the crystal survives to each temperature, and leave out anharmonicity and thermal expansion.", "An instability between the calculated wavevectors could be missed, as could a weak one to a uniform strain.", "The Debye temperature is that of a Debye spectrum with the same mean frequency, and can lie far from the usual one, which rests on the sound waves.", "The dispersion's lines are in the reciprocal axes of the conventional cell, and run from Γ up to the wave that doubles the primitive cell. A point with * is interpolated, which is least sure for the lowest branches, and can make a real mode imaginary. At ζ = 0 the longitudinal modes have their shift for that direction.", "Wavevectors q are in the reciprocal axes of the conventional cell.", "The remaining notes are on the crystal's structure and ground state.", "r²SCAN+rVV10 puts Cu's and Ag's filled d levels too high, so such a compound's gap is typically 0.6 to 1.1 eV too narrow, and can close."], "caution": "Some of these results are doubtful; see the notes after them.", "structure": {"cell": {"a": 5.367, "c": 10.085}, "sites": [["Cu", "4c", 0, 0.5, 0], ["Mo", "2a", 0, 0, 0], ["S", "8i", 0.24, 0.24, 0.1277]], "relaxed_in": "r²SCAN+rVV10", "starting_structure": "a calculated one, made by putting other elements into a structure from the Materials Project or the Crystallography Open Database and relaxing it with the learned potential PET-OMat"}, "values": {"has_imaginary_modes": false, "highest_frequency_cm-1": 469, "optical_frequencies_at_gamma_cm-1": [101, 105, 105, 122, 202, 202, 219, 221, 221, 231, 265, 280, 280, 300, 444, 456, 456, 456], "highest_longitudinal_frequency_at_gamma_cm-1": 469, "frequencies_at_zone_boundary_cm-1": {"q = (0, 0, 1)": [38, 38, 57, 98, 105, 105, 127, 200, 200, 218, 223, 223, 229, 259, 280, 280, 303, 442, 460, 460, 462], "q = (1/2, 0, 1/2)": [44, 60, 67, 85, 96, 133, 153, 176, 202, 217, 221, 225, 231, 262, 281, 289, 296, 443, 458, 458, 466], "q = (1/2, 1/2, 0)": [52, 59, 71, 77, 147, 148, 148, 169, 173, 217, 226, 228, 233, 258, 279, 295, 300, 443, 462, 463, 466]}, "dispersion_cm-1": {"(ζ, 0, 0)": {"ζ = 0": [0, 0, 0, 101, 105, 105, 122, 202, 202, 219, 221, 222, 231, 265, 281, 281, 300, 444, 456, 456, 469], "ζ = 1/4*": [27, 35, 76, 82, 98, 116, 129, 201, 203, 213, 217, 227, 232, 264, 281, 284, 298, 444, 455, 458, 468], "ζ = 1/2*": [43, 60, 67, 86, 96, 133, 153, 176, 202, 218, 220, 225, 231, 262, 281, 289, 296, 443, 457, 460, 465], "ζ = 3/4*": [49, 53, 80, 84, 95, 117, 132, 200, 202, 216, 216, 229, 229, 259, 281, 285, 300, 442, 459, 462, 462], "ζ = 1": [38, 38, 57, 98, 105, 105, 127, 200, 200, 218, 223, 223, 229, 259, 280, 280, 303, 442, 460, 460, 462]}, "(ζ, ζ, 0)": {"ζ = 0": [0, 0, 0, 101, 105, 105, 122, 202, 202, 219, 221, 222, 231, 265, 281, 281, 300, 444, 456, 456, 469], "ζ = 1/8*": [20, 39, 50, 93, 101, 106, 128, 202, 204, 215, 220, 221, 233, 264, 280, 283, 299, 444, 456, 457, 468], "ζ = 1/4*": [41, 65, 79, 86, 101, 109, 138, 198, 199, 213, 219, 223, 235, 262, 280, 288, 298, 444, 458, 459, 467], "ζ = 3/8*": [59, 60, 66, 83, 130, 131, 146, 182, 185, 216, 222, 227, 235, 260, 279, 293, 299, 443, 460, 462, 466], "ζ = 1/2": [52, 59, 71, 77, 147, 148, 148, 169, 173, 217, 226, 228, 233, 258, 279, 295, 300, 443, 462, 463, 466]}, "(0, 0, ζ)": {"ζ = 0": [0, 0, 0, 101, 105, 105, 122, 202, 202, 219, 221, 221, 231, 265, 281, 281, 300, 444, 456, 456, 463], "ζ = 1/4*": [14, 14, 22, 101, 105, 105, 123, 202, 202, 219, 222, 222, 231, 264, 280, 280, 300, 444, 457, 457, 463], "ζ = 1/2*": [27, 27, 40, 100, 105, 105, 125, 201, 201, 219, 222, 222, 230, 262, 280, 280, 301, 443, 458, 458, 463], "ζ = 3/4*": [35, 35, 53, 99, 105, 105, 126, 201, 201, 218, 223, 223, 229, 260, 280, 280, 303, 442, 460, 460, 463], "ζ = 1": [38, 38, 57, 98, 105, 105, 127, 200, 200, 218, 223, 223, 229, 259, 280, 280, 303, 442, 460, 460, 462]}}, "density_of_states": {"bin_width_cm-1": 25, "percent_of_modes": [0, 4, 9, 9, 4, 7, 1, 5, 15, 8, 5, 14, 0, 0, 0, 0, 0, 5, 14]}, "mean_frequency_cm-1": 232, "mean_frequency_by_element_cm-1": {"Cu": 148, "Mo": 245, "S": 270}, "debye_temperature_of_the_mean_frequency_K": 444, "widest_gap_cm-1": 139, "branch_groups": [{"branches": 7, "range_cm-1": [0, 153], "kinetic_energy_percent": {"Cu": 47, "S": 33, "Mo": 20}}, {"branches": 2, "range_cm-1": [169, 204], "kinetic_energy_percent": {"Cu": 53, "S": 43}}, {"branches": 4, "range_cm-1": [212, 236], "kinetic_energy_percent": {"S": 61, "Cu": 28, "Mo": 11}}, {"branches": 1, "range_cm-1": [258, 265], "kinetic_energy_percent": {"S": 79, "Cu": 21}}, {"branches": 3, "range_cm-1": [279, 303], "kinetic_energy_percent": {"S": 87}}, {"branches": 1, "range_cm-1": [442, 444], "kinetic_energy_percent": {"S": 99}}, {"branches": 3, "range_cm-1": [455, 469], "kinetic_energy_percent": {"S": 67, "Mo": 32}}], "zero_point_energy_meV_per_atom": 43.1, "vibrational_free_energy_meV_per_atom": {"50 K": 42, "100 K": 39, "200 K": 24, "298 K": -2, "600 K": -120, "1000 K": -334}, "vibrational_entropy_J_per_K_mol_atoms": {"50 K": 3.3, "100 K": 9.4, "200 K": 20.5, "298 K": 28.8, "600 K": 45.0, "1000 K": 57.5}, "isochoric_heat_capacity_J_per_K_mol_atoms": {"50 K": 5.7, "100 K": 12.3, "200 K": 19.4, "298 K": 22.0, "600 K": 24.1, "1000 K": 24.6}, "isochoric_specific_heat_at_298_K_J_per_g_K": 0.438, "mean_on_site_force_constant_N_per_m": {"Cu": 105, "Mo": 483, "S": 168}, "rms_displacement_along_one_axis_at_298_K_Å": {"Cu": 0.122, "Mo": 0.09, "S": 0.114}, "rms_displacement_along_one_axis_at_0_K_Å": {"Cu": 0.05, "Mo": 0.036, "S": 0.054}, "rms_displacement_by_axis_at_298_K_Å": {"Cu": {"c": 0.15, "perpendicular to c": 0.106}, "Mo": {"c": 0.111, "perpendicular to c": 0.077}, "S": {"c": 0.128, "perpendicular to c": 0.107}}}, "ground_state": {"method": "r²SCAN+rVV10", "program": "dft", "energy_above_hull_meV_per_atom": 69, "magnetic_order": "none"}, "notes_on_the_results": {"notes": ["The zone's boundary is listed only where a wave doubles the cell. The softest mode there has 39% of its kinetic energy on Cu, 35% on S and 27% on Mo, and moves the atoms mostly perpendicular to c.", "The displacements are rough, since they rest on long waves that slide layers, chains or molecules past one another."]}, "run_times": {"this_property": ["r²SCAN+rVV10 single point (7 atoms, 6×6×6 k-mesh): 7 s on 4 vCPUs (AMD EPYC).", "r²SCAN+rVV10 single point, 30 runs: from 5 s (7 atoms, 6×6×6 k-mesh) to 25 s (14 atoms, 108 k-points) on 16 vCPUs, summing to 6.2 min.", "r²SCAN DFPT permittivity and Born charges with their ground state (7 atoms, 5×5×5 k-mesh, further k-points of its own for the field's response): 20 s on 4 vCPUs (AMD EPYC).", "phonopy, phonon spectrum and thermal properties from given force constants (7 atoms): 3 s on 4 vCPUs (AMD EPYC).", "phonopy, phonon density of states from given force constants (7 atoms): 2 s on 4 vCPUs (AMD EPYC).", "phonopy, phonon dispersion from given force constants (7 atoms): 2 s on 4 vCPUs (AMD EPYC).", "Together these used 1.7 vCPU-hours."]}}